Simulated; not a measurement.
{"formula": "La2W2O9", "space_group": "P-1", "property": "point defect", "of": {"defect": "interstitial La"}, "method": {"name": "HSE06 supercell at one k-point, with the atoms held where r²SCAN left them after a search in PBEsol, and corrected for its size", "program": "VASP 6.6.1, with our DFT code for the band gap and the permittivities, and pydefect 0.10.1 for the correction", "known_error": "This sort of defect wasn't checked systematically, but donors' levels deeper than 0.1 eV were 0.3 eV from measured ones on average, and anion vacancies' 0.5 eV."}, "notes": ["Charges from +3 to −1 were calculated, in a supercell of 78 atoms whose images lie 9.7 Å apart. There, at one mean-value k-point, away from Γ, VASP relaxed 14 defect structures with PBEsol, and then, with r²SCAN, the best at each charge that the defect held. A relaxation stops, often at its first step in the second functional, once it is predicted to gain under 4 meV more in the first or 8 meV in the second, and that gain is counted. One that runs out of steps may have up to 50 meV left. The size correction (after Kumagai and Oba) uses a static permittivity of 15 to 39 by axis.", "Where La has a partly filled d or f shell, its levels are less sure, since its structures and spins are r²SCAN's, and a hybrid too can misplace such a shell.", "Each charge's spin was chosen in PBEsol, at a k-point that splits degenerate levels, so a higher one may be the true one. Only its likeliest places were calculated, so a lower one may have been missed. Only the nearest neighbours are listed, so longer bonds may be left out.", "In such a compound of W, HSE06's gap may be too wide as well as too narrow, and the levels' depths err with it.", "The remaining notes are on the crystal's structure and ground state.", "In a wide-gap oxide of Ti, V, Nb, Ta, Mo or W, the gap in r²SCAN is typically 0 to 15% below the measured edge of absorption, by our tests."], "caution": "Some of these results are doubtful; see the notes after them.", "values": {"host_band_gap_eV": 4.49, "stable_charges": null, "transition_levels": [{"charges": "+3/+2", "above_valence_band_eV": 3.38, "below_conduction_band_eV": 1.11}, {"charges": "+2/0", "above_valence_band_eV": null, "below_conduction_band_eV": null}]}, "structure": {"cell": {"a": 7.048, "b": 7.292, "c": 7.304, "alpha": 70.42, "beta": 83.41, "gamma": 84.98}, "sites": [["La", "2i", 0.124, 0.4123, 0.2708], ["La", "2i", 0.3427, 0.8486, 0.742], ["W", "2i", 0.2219, 0.9385, 0.2711], ["W", "2i", 0.3435, 0.3543, 0.7971], ["O", "2i", 0.0091, 0.0955, 0.2288], ["O", "2i", 0.1581, 0.7459, 0.4909], ["O", "2i", 0.1545, 0.354, 0.65], ["O", "2i", 0.1818, 0.5282, 0.9038], ["O", "2i", 0.2275, 0.8181, 0.0887], ["O", "2i", 0.3127, 0.0899, 0.4166], ["O", "2i", 0.3564, 0.1973, 0.0544], ["O", "2i", 0.4786, 0.4649, 0.292], ["O", "2i", 0.4873, 0.1542, 0.7233]], "relaxed_in": "r²SCAN", "starting_structure": "a measured one from the Crystallography Open Database"}, "ground_state": {"method": "r²SCAN", "program": "our DFT code", "energy_above_hull_meV_per_atom": 0, "magnetic_order": "none"}, "notes_on_the_results": {"notes": ["VASP then ran HSE06 on five of the defect's structures and on the perfect cell, with the atoms held. Those are the states that were stable in r²SCAN or might become so, and the hybrid hasn't tested any other charge. The valence-band top is the perfect cell's highest level, moved by r²SCAN's step from its k-point to the true top, and the gap of 4.5 eV is HSE06's by our DFT code. These values leave out spin–orbit coupling, which narrows the ground state's gap by 0.02 eV.", "The study in r²SCAN has these doubts. The closed shell at a charge of +1 came out unstable beside a stable open one, from whose structure it wasn't started. So a lower form or spin of it may have been missed, and its energy and levels aren't settled. The hybrid ran only on its structures, so a level beside a charge of +1 isn't settled here either.", "As the Fermi level rises through the gap, the defect's charge seems to go from +3 to +2, then 0. (+3/+2) lies 3.38 eV above the valence-band top and 1.11 eV below the conduction-band bottom. (+2/0) isn't settled, and came out 3.70 eV above the valence-band top and 0.79 eV below the conduction-band bottom. It takes more than one electron at once (negative U), and there the charge +1 lies 0.44 eV higher. No negative state was found to be stable in the gap.", "Counting from the valence-band top, the study from r²SCAN's energies, in the same gap, has (+3/+2) at 3.47 eV; (+2/0) at 3.72 eV. Not all of that study's levels are settled.", "At a charge of +3, it has 5 O at 2.19 to 2.45 Å. At a charge of +2, with one unpaired electron and 80% of the atoms' spin on one W, it has 5 O at 2.20 to 2.38 Å. At a charge of 0, with one unpaired electron and 81% of the atoms' spin on three W, it has 6 O at 2.23 to 2.62 Å.", "At a charge of +2, HSE06 leaves a force of 0.8 eV/Å, net of any in the perfect cell, on an atom, so that state might gain up to some tenths of an eV by relaxing.", "Another form of this crystal is 4 meV per atom lower, so this one may be unstable to a distortion that this supercell can't hold."]}, "run_times": {"this_property": ["Our DFT code, r²SCAN single point (26 atoms, 36 k-points): 26 s on 4 vCPUs (Intel Xeon Platinum 8259CL).", "Our DFT code, HSE06 single point with band energies (26 atoms, 3×3×3 k-mesh, bands at 1 k-point): 2.2 min on 16 vCPUs (AMD EPYC).", "Our DFT code, r²SCAN single point with band energies (26 atoms, 60 k-points, bands at 4 k-points): 65 s on 4 vCPUs (Intel Xeon Platinum 8259CL).", "Our DFT code, r²SCAN DFPT Γ-point phonons, permittivity and Born charges with their ground state (26 atoms, 36 k-points, further k-points of its own for the field's response): 6 s on one H100 GPU.", "pydefect, finite-size charge corrections, 19 runs: 2 to 4 s each on 4 vCPUs, summing to 52 s.", "Its runs, timed or not, include those on the perfect crystal, and the semilocal search for the defect's structures."]}}